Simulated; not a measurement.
{"material": "AlN with Ga on 4.17% of the cation sites and Gd on 4.17% of the cation sites, stress-free", "series": ["AlN with 2 X on cation sites and 2 Gd on cation sites, in a cell of 48 formula units, stress-free: the element X changes", "AlN with 2 Ga on cation sites and 2 X on cation sites, in a cell of 48 formula units, stress-free: the element X changes", "AlN with n Ga on cation sites and n Gd on cation sites, in a cell of 48 formula units, stress-free: the number n changes"], "method": "Plane-wave PAW DFT in our DFT code, with static nuclei, in a neutral periodic cell of 48 formula units, Al44Ga2Gd2N48. Structures were searched with the learned potential PET-MAD, which also proposed the steps, and relaxed on r²SCAN+rVV10's forces at the k-point (¼, ¼, ¼). Values in r²SCAN, PBEsol and LDA are each relaxed again in that functional, on its own lattice, and HSE06's are single points on the r²SCAN+rVV10 structures. Energies, gaps and charges are taken on four k-points that include Γ, after a search for lower electronic states, which also tries spin in the main method, and in the others if the gap is narrow. A gap is between the last filled and the first empty level there, a defect's included. The smooth cutoff is centred at 570 eV, or 510 eV in HSE06. The cell's size and c/a are free, and it keeps its hexagonal or cubic shape. The cations are in one fixed quasi-random arrangement. The 4f shell of Gd is held in the core. Coordinations are Hoppe's effective ones, with their weighted bond lengths. The layered structure is the wurtzite's own cell, relaxed with each column's mean buckling held at zero, so it needn't be a minimum. Rock salt and zinc blende have a quasi-random arrangement of their own. Two cells' levels are lined up by the mean electrostatic potential at their N atoms. There is no vibrational, surface or interface energy.", "known_errors": ["The checks against measurements give mean differences, for r²SCAN+rVV10 unless another method is named. Our marks were set beforehand. A value's is in brackets, and changes between compositions or stresses have to be within 50% of their size, with 80% going the right way.", "The lattice constant a, against AlScN and GaScN films: 0.8% off on 13 values (mark 1%); the changes are 31% off; 9 of 9 go the right way. This met our marks.", "The ratio c/a, against AlScN, AlBN, GaScN and ZnMgO films: 0.9% off on 20 values (mark 1.5%); the changes are 33% off; 12 of 12 go the right way. This met our marks.", "The HSE06 gap, against AlScN, AlBN, AlYN and ZnMgO films: 12% off on 13 values (mark 10%); the changes are 39% off; 7 of 8 go the right way. This missed our marks.", "The dopant's share past which rock salt is lower than wurtzite, against where it first appears in films: 33% off on 4 values (mark 25%). This missed our marks. It's 49% against 35 to 40% in AlScN, 37% against 58% in ZnMgO, and 19% against 30% in AlCrN.", "Other dopants weren't checked, nor the effects of vacancies or strain.", "VASP's r²SCAN+rVV10 differs by 1% on 7 energies (of 339 meV per formula unit on average).", "In undoped crystals, on 33 energies (of 350 meV per formula unit on average), the differences from the RPA are 3% for r²SCAN+rVV10, 5% for r²SCAN, 9% for PBEsol, 6% for LDA and 4% for HSE06.", "A doped cell's stress-free phases are searched twice, the second time harder. So a lower form may remain.", "Another quasi-random arrangement of the dopants changed 36 energies between phases by 5% on average, and 27 meV per formula unit at most."], "energy_over_the_wurtzite_phase_meV_per_formula_unit": {"layered hexagonal (held flat)": {"r²SCAN+rVV10": 246.0, "r²SCAN": 255.7, "PBEsol": 207.4, "LDA": 206.6, "HSE06": 243.3, "methods_agree_on_the_sign": "yes"}, "rock salt": {"r²SCAN+rVV10": 381.6, "r²SCAN": 423.8, "PBEsol": 283.0, "LDA": 274.0, "HSE06": 375.6, "methods_agree_on_the_sign": "yes"}, "zinc blende": {"r²SCAN+rVV10": 49.1, "r²SCAN": 49.5, "PBEsol": 45.7, "LDA": 46.1, "HSE06": 53.8, "methods_agree_on_the_sign": "yes"}}, "lowest_of_these": {"r²SCAN+rVV10": "wurtzite", "r²SCAN": "wurtzite", "PBEsol": "wurtzite", "LDA": "wurtzite", "HSE06": "wurtzite"}, "changes": {"from": "AlN, stress-free", "the layered hexagonal (held flat) phase's energy over the wurtzite phase's, in meV per formula unit": {"r²SCAN+rVV10": 28.6, "r²SCAN": 28.3, "PBEsol": 22.7, "LDA": 25.4, "HSE06": 27.4, "methods_agree_on_the_sign": "yes"}, "the rock salt phase's energy over the wurtzite phase's, in meV per formula unit": {"r²SCAN+rVV10": 80.7, "r²SCAN": 81.6, "PBEsol": 74.3, "LDA": 80.0, "HSE06": 85.2, "methods_agree_on_the_sign": "yes"}, "the zinc blende phase's energy over the wurtzite phase's, in meV per formula unit": {"r²SCAN+rVV10": 1.2, "r²SCAN": 1.2, "PBEsol": 1.2, "LDA": 1.0, "HSE06": 1.5, "methods_agree_on_the_sign": "too close to tell"}, "the wurtzite phase's gap, in eV": {"r²SCAN+rVV10": -0.52, "r²SCAN": -0.51, "PBEsol": -0.44, "LDA": -0.49, "HSE06": -0.48, "methods_agree_on_the_sign": "yes"}, "the wurtzite phase's last filled and first empty levels, in eV": {"HSE06": [0.14, -0.34]}}, "phases": {"wurtzite": {"search": "PET-MAD relaxed 51 starts, of which 51 kept this phase, and r²SCAN+rVV10 refined 2.", "r²SCAN+rVV10": {"a_A": 3.138, "c_A": 5.019, "c_over_a": 1.599, "mean_u": 0.3821, "least_and_most_buckling_of_a_column_A": [0.4, 0.64], "volume_per_cation_site_A3": 21.4, "by_element": {"Al": {"coordination": 4.0, "bond_A": 1.895, "bader_charge_e": 2.5}, "Ga": {"coordination": 4.0, "bond_A": 1.95, "bader_charge_e": 1.64}, "Gd": {"coordination": 4.0, "bond_A": 2.203, "bader_charge_e": 1.87}, "N": {"coordination": 3.9, "bond_A": 1.9, "bader_charge_e": -2.44}}}, "r²SCAN": {"a_A": 3.142, "c_A": 5.026}, "PBEsol": {"a_A": 3.146, "c_A": 5.027}, "LDA": {"a_A": 3.121, "c_A": 4.987}, "gap_eV": {"r²SCAN+rVV10": 4.37, "r²SCAN": 4.39, "PBEsol": 3.67, "LDA": 3.93, "HSE06": 5.15}}, "layered hexagonal (held flat)": {"r²SCAN+rVV10": {"a_A": 3.324, "c_A": 4.219, "c_over_a": 1.269, "mean_u": 0.5, "least_and_most_buckling_of_a_column_A": [0.0, 0.0], "volume_per_cation_site_A3": 20.18, "by_element": {"Al": {"coordination": 4.5, "bond_A": 1.949, "bader_charge_e": 2.52}, "Ga": {"coordination": 4.6, "bond_A": 2.009, "bader_charge_e": 1.71}, "Gd": {"coordination": 4.9, "bond_A": 2.212, "bader_charge_e": 1.85}, "N": {"coordination": 4.5, "bond_A": 1.956, "bader_charge_e": -2.46}}}, "r²SCAN": {"a_A": 3.327, "c_A": 4.227}, "PBEsol": {"a_A": 3.335, "c_A": 4.22}, "LDA": {"a_A": 3.31, "c_A": 4.181}, "gap_eV": {"r²SCAN+rVV10": 3.46, "r²SCAN": 3.48, "PBEsol": 2.85, "LDA": 3.09, "HSE06": 4.19}, "last_filled_and_first_empty_levels'_shifts_from_the_wurtzite_phase_eV": {"HSE06": [1.13, 0.17]}}, "rock salt": {"search": "PET-MAD relaxed 51 starts, of which 51 kept this phase, and r²SCAN+rVV10 refined 2.", "r²SCAN+rVV10": {"a_A": 4.101, "volume_per_cation_site_A3": 17.24, "by_element": {"Al": {"coordination": 5.9, "bond_A": 2.033, "bader_charge_e": 2.54}, "Gd": {"coordination": 6.0, "bond_A": 2.239, "bader_charge_e": 1.88}, "Ga": {"coordination": 6.0, "bond_A": 2.086, "bader_charge_e": 1.77}, "N": {"coordination": 5.8, "bond_A": 2.04, "bader_charge_e": -2.48}}}, "r²SCAN": {"a_A": 4.106}, "PBEsol": {"a_A": 4.109}, "LDA": {"a_A": 4.075}, "gap_eV": {"r²SCAN+rVV10": 4.2, "r²SCAN": 4.23, "PBEsol": 3.59, "LDA": 3.58, "HSE06": 4.91}, "last_filled_and_first_empty_levels'_shifts_from_the_wurtzite_phase_eV": {"HSE06": [0.8, 0.56]}}, "zinc blende": {"search": "PET-MAD relaxed 51 starts, of which 51 kept this phase, and r²SCAN+rVV10 refined 2.", "r²SCAN+rVV10": {"a_A": 4.41, "volume_per_cation_site_A3": 21.44, "by_element": {"Al": {"coordination": 4.0, "bond_A": 1.896, "bader_charge_e": 2.49}, "Gd": {"coordination": 4.0, "bond_A": 2.206, "bader_charge_e": 1.85}, "Ga": {"coordination": 4.0, "bond_A": 1.952, "bader_charge_e": 1.62}, "N": {"coordination": 3.9, "bond_A": 1.901, "bader_charge_e": -2.43}}}, "r²SCAN": {"a_A": 4.415}, "PBEsol": {"a_A": 4.419}, "LDA": {"a_A": 4.384}, "gap_eV": {"r²SCAN+rVV10": 3.62, "r²SCAN": 3.66, "PBEsol": 2.98, "LDA": 3.01, "HSE06": 4.3}, "last_filled_and_first_empty_levels'_shifts_from_the_wurtzite_phase_eV": {"HSE06": [-0.02, -0.87]}}}, "r²SCAN+rVV10_structure_of_the_wurtzite_phase": {"cell_A": [[9.414, 0.0, 0.0], [0.0, 10.87, 0.0], [0.0, 0.0, 10.037]], "fractional_positions": {"Al": "0.0001 0.0012 0.9996; 0.1660 0.2487 0.9998; 0.0021 0.1660 0.2505; 0.1603 0.4146 0.2446; 0.9970 0.9999 0.5005; 0.1605 0.2465 0.4996; 0.9999 0.1664 0.7495; 0.1635 0.4158 0.7579; 0.9981 0.5007 0.0002; 0.1644 0.7514 0.0008; 0.0041 0.6686 0.2495; 0.1651 0.9184 0.2483; 0.9951 0.4983 0.4992; 0.1645 0.7572 0.4993; 0.0020 0.6659 0.7499; 0.1655 0.9172 0.7510; 0.3321 0.0012 0.0000; 0.4997 0.2460 0.0009; 0.3305 0.1673 0.2494; 0.5056 0.4052 0.2441; 0.5067 0.2440 0.4976; 0.3321 0.1668 0.7498; 0.3324 0.5007 0.0027; 0.4957 0.7551 0.9946; 0.3285 0.6767 0.2451; 0.4958 0.9232 0.2482; 0.4999 0.7586 0.5085; 0.3304 0.6696 0.7580; 0.5001 0.9200 0.7515; 0.6676 0.0006 0.9996; 0.8346 0.2488 0.0000; 0.6687 0.1638 0.2493; 0.8359 0.4093 0.2497; 0.6706 0.9991 0.4998; 0.8337 0.2488 0.4989; 0.6680 0.1655 0.7498; 0.8361 0.4142 0.7504; 0.6690 0.4938 0.9950; 0.8388 0.7531 0.9946; 0.8389 0.9207 0.2486; 0.6727 0.4953 0.5077; 0.8353 0.7500 0.5086; 0.6667 0.6671 0.7505; 0.8341 0.9183 0.7509", "Ga": "0.3323 0.0015 0.4996; 0.4993 0.4132 0.7573", "Gd": "0.3348 0.5005 0.4923; 0.6654 0.6654 0.2468", "N": "0.0023 0.0037 0.1890; 0.1661 0.2494 0.1883; 0.9971 0.1630 0.4407; 0.1416 0.4040 0.4300; 0.0000 0.0003 0.6905; 0.1661 0.2511 0.6910; 0.0003 0.1665 0.9390; 0.1646 0.4159 0.9475; 0.9963 0.5021 0.1893; 0.1635 0.7527 0.1888; 0.0001 0.6663 0.4419; 0.1598 0.9200 0.4381; 0.0007 0.4995 0.6902; 0.1665 0.7513 0.6901; 0.0020 0.6655 0.9381; 0.1660 0.9171 0.9408; 0.3293 0.0037 0.1906; 0.4989 0.2409 0.1891; 0.3325 0.1729 0.4394; 0.5276 0.4026 0.4309; 0.3320 0.0004 0.6948; 0.5003 0.2446 0.6882; 0.3323 0.1669 0.9394; 0.4980 0.4134 0.9501; 0.3352 0.5012 0.2002; 0.4785 0.7662 0.1781; 0.3346 0.6952 0.4319; 0.5062 0.9197 0.4391; 0.3281 0.5025 0.7142; 0.4970 0.7522 0.6986; 0.3305 0.6679 0.9454; 0.5000 0.9214 0.9392; 0.6682 0.9985 0.1897; 0.8365 0.2450 0.1904; 0.6714 0.1619 0.4393; 0.8333 0.4156 0.4407; 0.6677 0.9995 0.6900; 0.8336 0.2490 0.6894; 0.6676 0.1669 0.9400; 0.8366 0.4140 0.9380; 0.6705 0.4739 0.1784; 0.8564 0.7625 0.1806; 0.6649 0.6658 0.4707; 0.8339 0.9133 0.4406; 0.6700 0.4987 0.6969; 0.8358 0.7512 0.6974; 0.6666 0.6664 0.9466; 0.8338 0.9194 0.9389"}}, "run_times": ["one phase's search with PET-MAD, and its r²SCAN+rVV10 relaxations in our DFT code, 6 runs (96 atoms): 104 to 342 s each on 8 vCPUs (AMD EPYC 9755, Intel Xeon, Intel Xeon 6975P-C, Intel Xeon Platinum 8488C).", "one route's r²SCAN+rVV10 relaxations and elastic bands in our DFT code, with starts and steps from PET-MAD (96 atoms): 809 s on 8 vCPUs (AMD EPYC 9755).", "r²SCAN+rVV10 single points in our DFT code, with a search for lower electronic states and Bader charges (96 atoms): 545 s on 8 vCPUs (AMD EPYC 9755).", "the phases, bands and saddle relaxed again in r²SCAN, in our DFT code, with steps from PET-MAD (96 atoms): 435 s on 8 vCPUs (AMD EPYC 9755).", "r²SCAN single points in our DFT code, with a search for lower electronic states (96 atoms): 286 s on 8 vCPUs (AMD EPYC 9755).", "the phases, bands and saddle relaxed again in PBEsol, in our DFT code, with steps from PET-MAD (96 atoms): 968 s on 8 vCPUs (AMD EPYC 9755).", "PBEsol single points in our DFT code, with a search for lower electronic states (96 atoms): 203 s on 8 vCPUs (AMD EPYC 9755).", "the phases, bands and saddle relaxed again in LDA, in our DFT code, with steps from PET-MAD (96 atoms): 519 s on 8 vCPUs (AMD EPYC 9755).", "LDA single points in our DFT code, with a search for lower electronic states (96 atoms): 169 s on 8 vCPUs (AMD EPYC 9755).", "HSE06 single points in our DFT code, with a search for lower electronic states (96 atoms): 32 s on one H100."]}